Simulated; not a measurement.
{"formula": "SrNb2O6", "space_group": "P2_1/c", "property": "lattice thermal conductivity", "of": {"temperature_K": 300}, "method": {"name": "the phonons' Boltzmann equation with three-phonon, four-phonon and isotope scattering, and wave-like tunnelling between branches, on forces from r²SCAN", "program": "The DFT code, phono3py 4.13 and FourPhonon 1.3, with our own scripts for the force constants", "known_error": "In our test of r²SCAN near 300 K on 44 crystals that are bonded in three dimensions, it lay typically 13% above single crystals' measured values and 50% above polycrystals', and one in ten was off by a factor of 2."}, "notes": ["The conductivity is a mean over directions, for the perfect lattice as it is at 0 K, whether or not that survives to this temperature.", "The force constants were fitted to the forces in 70 randomly displaced supercells, with Born charges found by perturbation theory with r²SCAN.", "The strongest bonds set the cubic forces' share, which says little of a loosely held atom.", "The carriers' medians are weighted by the heat that each mode carries, and that of the free path needn't be the product of the other two. These medians follow whichever modes still carry the heat, so more scattering can raise them.", "Branches are counted from the lowest at each wavevector.", "The phonons' mesh has 105 wavevectors, and a listed mode's share of the heat is that of all its equivalent wavevectors together. The modes nearest Γ also stand for the longer waves that the mesh misses, so their shares, and those of the lowest frequencies, depend on the mesh.", "Tunnelling between branches is in the conductivity, and is left out of the shares of the heat and of the medians.", "The grains' walls are taken to scatter every phonon. The values by axis within one grain have the bulk crystal's tunnelling.", "An element's sites are numbered in the order in which the structure lists them.", "Wavevectors q are in the reciprocal axes of the conventional cell.", "The remaining notes are on the crystal's structure and ground state.", "In a wide-gap oxide of Ti, V, Nb, Ta, Mo or W, the gap in r²SCAN is typically 0 to 15% below the measured edge of absorption, by our tests."], "structure": {"cell": {"a": 7.717, "b": 5.601, "c": 11.046, "beta": 90.32}, "sites": [["Sr", "4e", 0.2499, 0.0352, 0.0391], ["Nb", "4e", 0.0122, 0.5258, 0.144], ["Nb", "4e", 0.4765, 0.0336, 0.3573], ["O", "4e", 0.0336, 0.7187, 0.9743], ["O", "4e", 0.0483, 0.6373, 0.712], ["O", "4e", 0.2486, 0.1408, 0.3711], ["O", "4e", 0.2508, 0.0328, 0.6462], ["O", "4e", 0.4491, 0.6421, 0.7129], ["O", "4e", 0.4668, 0.7195, 0.9743]], "relaxed_in": "r²SCAN", "starting_structure": "a measured one from the Crystallography Open Database"}, "values": {"conductivity_W_per_m_K": 4.1, "conductivity_by_axis_W_per_m_K": {"a": 5.1, "b": 3.6, "c": 3.5}, "isotopically_pure_conductivity_W_per_m_K": 4.1, "conductivity_in_100_nm_grains_W_per_m_K": 3.2, "conductivity_by_axis_within_one_100_nm_grain_W_per_m_K": {"a": 4.1, "b": 2.7, "c": 2.7}, "frequency_below_which_heat_is_carried_in_100_nm_grains_cm-1": {"50%": 76, "90%": 229}, "percent_of_heat_by_the_lowest_three_branches_in_100_nm_grains": 51, "lattice_thermal_diffusivity_mm2_per_s": 1.7, "isochoric_heat_capacity_MJ_per_m3_K": 2.4, "heat_carriers": {"median_free_path_nm": 22, "median_speed_km_per_s": 3.0, "median_lifetime_ps": 6.7, "percent_of_heat_capacity_that_carries_half_the_heat": 0.91}, "frequency_below_which_heat_is_carried_cm-1": {"50%": 65, "90%": 182}, "percent_of_heat_by_frequency_cm-1": {"0 to 50": 33, "50 to 100": 38, "100 to 150": 13, "150 to 200": 7, "200 to 250": 2, "250 to 300": 2, "over 300": 5}, "percent_of_heat_by_branch": {"1": 27, "2": 22, "3": 13, "4": 4, "5": 2, "6": 1, "7 to 108": 30}, "modes_that_carry_the_most_heat": [{"branch": 1, "at": "q = (0, 0, 1/3)", "equivalent_wavevectors": 2, "frequency_cm-1": 35, "speed_km_per_s": 3.4, "lifetime_ps": 39, "percent_of_heat": 4.6}, {"branch": 1, "at": "q = (1/5, 0, 0)", "equivalent_wavevectors": 2, "frequency_cm-1": 30, "speed_km_per_s": 3.3, "lifetime_ps": 50, "percent_of_heat": 4.5}, {"branch": 3, "at": "q = (0, 1/7, 0)", "equivalent_wavevectors": 2, "frequency_cm-1": 52, "speed_km_per_s": 5.8, "lifetime_ps": 15, "percent_of_heat": 3.9}, {"branch": 2, "at": "q = (0, 1/7, 1/3)", "equivalent_wavevectors": 4, "frequency_cm-1": 46, "speed_km_per_s": 3.3, "lifetime_ps": 17, "percent_of_heat": 3.0}, {"branch": 2, "at": "q = (0, 1/7, 0)", "equivalent_wavevectors": 2, "frequency_cm-1": 33, "speed_km_per_s": 3.8, "lifetime_ps": 23, "percent_of_heat": 2.6}, {"branch": 1, "at": "q = (0, 1/7, 0)", "equivalent_wavevectors": 2, "frequency_cm-1": 30, "speed_km_per_s": 3.4, "lifetime_ps": 28, "percent_of_heat": 2.6}, {"branch": 2, "at": "q = (1/5, 0, 0)", "equivalent_wavevectors": 2, "frequency_cm-1": 32, "speed_km_per_s": 3.7, "lifetime_ps": 22, "percent_of_heat": 2.5}, {"branch": 2, "at": "q = (1/5, 1/7, 0)", "equivalent_wavevectors": 4, "frequency_cm-1": 43, "speed_km_per_s": 3.3, "lifetime_ps": 15, "percent_of_heat": 2.4}], "heat_capacity_weighted_anharmonic_linewidth_percent_of_frequency": 2.2, "cubic_forces_at_classical_thermal_displacements_percent_of_harmonic": 14, "four_phonon_percent_of_heat_carrying_phonons_scattering": 4, "tunnelling_percent_of_conductivity": 15}, "ground_state": {"method": "r²SCAN", "program": "dft", "energy_above_hull_meV_per_atom": 0, "magnetic_order": "none"}, "notes_on_the_results": {"notes": ["The conductivity would be 4% higher without four-phonon scattering, and unchanged in the relaxation-time approximation.", "Our own correction for the longest sound waves, which phono3py's mesh samples poorly, gives 16% of the conductivity.", "Tunnelling isn't calculated again for the mean values without four-phonon scattering, with one isotope of each element and in grains, but is held at 0.59 W/(m K).", "By the fitted force constants, the lowest optical mode at Γ is 80 cm⁻¹, moving the atoms mostly along a, with 56% of its kinetic energy on Nb (28% on Nb1 and 28% on Nb2), 32% on Sr and 12% on O; and the lowest mode of the waves that double the cell, at q = (0, 0, 1/2), is 51 cm⁻¹, moving the atoms mostly along a, with 53% of its kinetic energy on Nb (27% on Nb1 and 27% on Nb2), 25% on Sr and 22% on O.", "A separate calculation of its harmonic spectrum, by frozen waves, found no imaginary mode at its own wavevectors."]}, "run_times": {"this_property": ["Drawing of randomly displaced supercells: 3 s on 4 vCPUs (AMD EPYC).", "r²SCAN single point, 74 runs: from 10 s (108 atoms, 2 k-points) to 78 s (180 atoms, 6 k-points) on 16 vCPUs, summing to 30 min.", "r²SCAN DFPT permittivity and Born charges with their ground state (36 atoms, 24 k-points, further k-points of its own for the field's response): 39 s on 16 vCPUs (AMD EPYC).", "phono3py and FourPhonon, phonon Boltzmann transport with three-phonon scattering and randomly sampled four-phonon processes, after a fit of force constants to given forces (36 atoms, 105 three-phonon q-points): 11 min on 16 vCPUs (AMD EPYC).", "Together these used 11 vCPU-hours."]}}